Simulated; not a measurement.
{"formula": "CeNiSb2", "space_group": "P2_1/m", "property": "Mössbauer parameters", "of": {"nucleus": "121Sb"}, "method": {"name": "r²SCAN", "program": "dft", "known_error": "In our tests its isomer shifts missed 16 measured ones by 0.5 mm/s on average, and its quadrupole couplings missed 83 measured ones of various elements, three of them Sb's, by 10% in the median."}, "notes": ["The parameters are for atoms at rest. Velocities are for the γ ray of 37.13 keV. The coupling is eQVzz, for the ground level's tabulated quadrupole moment Q of −543 mb (Stone, IAEA, INDC(NDS)-0833, 2021). A site's number counts its element's sites in the structure's order.", "The hyperfine field rests on the calculated magnetic order, leaves out its orbital and dipolar parts, and isn't given as a value. At Sb in Pd₂MnSb it was 15% too large (Phys. Rev. C 13, OSTI 7362589).", "The isomer shift is against InSb, from the density at the nucleus by a straight line that is fitted to the measured shifts of 16 sites. In our tests that line put InSb itself at +0.47 mm/s, and not at zero. How well it ranks similar crystals hasn't been tested.", "Spin–orbit coupling is left out, which can move the gradients at and beside Ce and Sb. In our tests it moved some heavy elements' by next to nothing, and Bi's in Bi₂Se₃ by over half.", "The gradients are those of the magnetic state, whose order, uneven filling of the orbitals or slight distortion can give a site a gradient or an asymmetry that the structure's symmetry forbids.", "The remaining notes are on the crystal's structure and ground state.", "r²SCAN leaves the 4f electron of trivalent Ce at the Fermi level, which can make an insulator a metal. A partly filled 4f shell has several states in r²SCAN, and a calculation can end in one that is up to 0.1 eV per atom above the lowest.", "r²SCAN can give a metal moments that are too large, or that the real one lacks, and can choose the wrong order."], "structure": {"cell": {"a": 4.421, "b": 4.376, "c": 9.804, "beta": 91.01}, "sites": [["Ce", "2e", 0.2399, 0.25, 0.2392], ["Ni", "2e", 0.7934, 0.25, 0.0012], ["Sb", "2e", 0.2788, 0.25, 0.8708], ["Sb", "2e", 0.7507, 0.25, 0.4995]], "relaxed_in": "r²SCAN", "starting_structure": "a calculated one from the Materials Project"}, "values": {"sites": {"Sb1": {"isomer_shift_mm_per_s": 1.5, "quadrupole_coupling_mm_per_s": -2.93, "Vzz_1e21_V_per_m2": 6.68, "asymmetry": 0.34, "Vzz_axis": "at 77° to its shortest bond (to Ni)", "contact_hyperfine_field_T": null}, "Sb2": {"isomer_shift_mm_per_s": -1.15, "quadrupole_coupling_mm_per_s": 16.75, "Vzz_1e21_V_per_m2": -38.2, "asymmetry": 0.04, "Vzz_axis": "along c", "contact_hyperfine_field_T": null}}, "mean_isomer_shift_mm_per_s": 0.18}, "ground_state": {"method": "r²SCAN", "program": "dft", "energy_above_hull_meV_per_atom": 25, "magnetic_order": "ferrimagnetic"}, "notes_on_the_results": {"notes": ["At Sb1 the calculation gives a contact hyperfine field of size 5.0 T.", "At Sb2 the calculation gives a contact hyperfine field of size 2.8 T.", "By Löwdin's projections, Sb1's valence shell holds 1.55 s and 3.71 p electrons, of which the p orbital along the axis of Vzz holds 1.22 electrons, and the two across it 1.24 each on average; Sb2's valence shell holds 1.67 s and 3.38 p electrons, of which the p orbital along the axis of Vzz holds 1.38 electrons, and the two across it 1.00 each on average. These counts move charge from anions to cations, so they compare only between sites with like neighbours, and to about 0.03 electron. In our tests such counts followed large changes of a gradient, but not always those of about 10%. In a few test crystals an s electron was worth about −19 mm/s of shift, and a p electron +1.", "The remaining notes are on the crystal's structure and ground state.", "The crystal's relaxation began in space group P4/nmm with 8 atoms in the primitive cell, and didn't keep that symmetry."]}, "run_times": {"this_property": ["r²SCAN single point with electric field gradients, 2 runs (16 atoms, spin-polarised): 9.2 min (240 k-points) and 13 min (500 k-points) on 16 vCPUs (AMD EPYC).", "r²SCAN single point (16 atoms, 240 k-points, spin-polarised): 7.4 min on 16 vCPUs (AMD EPYC).", "Together these used 8.0 vCPU-hours."]}}